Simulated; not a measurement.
{"formula": "K3Tl2RhO6", "space_group": "C2/m", "property": "refractive index and optical absorption", "method": {"name": "r²SCAN by independent particles, moved to HSE06's gap, without excitons, local fields, phonons or spin–orbit coupling", "program": "dft", "known_error": "In our tests on 54 crystals with direct gaps over 1.2 eV, it missed the refractive index measured below the gap by 3% on average, while Abbe numbers were about a quarter too high, and absorption near the edge was often only half the measured."}, "notes": ["If p, d or f levels of Tl form a band edge, spin–orbit coupling mixes them, which can brighten a weak or forbidden transition, though not one that parity forbids, and can shrink the spread between polarisations.", "The onsets share the error of HSE06's gap. In our tests on 13 compounds of Ru, Rh or Os without moments, to which it gave under 2.3 eV, HSE06's gap was always wider than the measured one, by 0.35 eV on average."], "caution": "Some of these results are doubtful; see the notes after them.", "values": {"refractive_index_at_long_wavelengths": 2.37, "electronic_permittivity": 5.63, "refractive_index_at_589_nm": 2.71, "refractive_index_at_589_nm_by_polarisation": {"perpendicular to the ab plane": 2.14, "along b": 2.95, "along a": 2.96}, "birefringence_at_long_wavelengths": 0.478, "birefringence_at_589_nm": 0.825, "abbe_number": null, "onset_of_direct_absorption_at_1_per_μm_eV": 2.26, "onset_above_band_gap_eV": 0.44, "onset_of_direct_absorption_at_10_per_μm_eV": 2.66, "direct_absorption_at_589_nm_per_μm": 0.11, "efficiency_of_an_ideal_solar_cell_0.5_μm_thick_by_direct_absorption_percent": 14.1}, "structure": {"cell": {"a": 5.867, "b": 10.154, "c": 6.261, "beta": 108.29}, "sites": [["K", "2a", 0, 0, 0], ["K", "4g", 0, 0.3323, 0], ["Tl", "4h", 0, 0.1666, 0.5], ["Rh", "2d", 0, 0.5, 0.5], ["O", "4i", 0.2648, 0, 0.6852], ["O", "8j", 0.2106, 0.3512, 0.6852]], "relaxed_in": "r²SCAN", "starting_structure": "a calculated one from the Alexandria database"}, "ground_state": {"method": "r²SCAN", "program": "dft", "energy_above_hull_meV_per_atom": 0, "magnetic_order": "none"}, "notes_on_the_results": {"notes": ["Every transition is moved up by 0.87 eV, which makes the least direct gap 2.03 eV, as in HSE06. The band gap in HSE06 is 1.82 eV, and without phonons nothing is absorbed between the two.", "The transition across r²SCAN's least direct gap, at Γ, is forbidden or nearly so: its Kane energy 2|p|²/m is under 0.01 eV. The first transition at that point whose mean Kane energy is 1 eV or more lies 1.72 eV higher.", "Some polarisation reaches 1 per μm at 2.24 eV, and at 2.74 eV all of them do, a spread of 0.50 eV. The first polarisation lies along a and the last perpendicular to the ab plane, 88° apart.", "Up to 9 eV, the mean ε₂, smoothed by 0.1 eV, has peaks of 8.2 at 3.0 eV, 4.0 at 3.6 eV, 6.8 at 6.4 eV and 4.3 at 7.1 eV.", "Light of 589 nm lies above the direct gap, so the index there is the real part of a complex one, which we haven't tested and which can change fast with the wavelength. The mean index rises by 0.5034 from 656 to 486 nm, for an Abbe number of 3.4, which doesn't count, since the crystal absorbs at or near those wavelengths.", "Sunlight (AM1.5G) offers 19.1 mA/cm² above the band gap of 1.82 eV, of which a film 500 nm thick on a mirror, with no reflection at its front, absorbs 10.2 by direct transitions. With only the radiative loss of a perfect absorber with that gap, a film's efficiency would be 14.1%.", "The remaining notes are on the crystal's structure and ground state.", "In our tests on compounds of Rh, Ir, Pd, Pt or Au with oxygen or a halogen, so narrow a gap in r²SCAN was typically 45 to 65% narrower than HSE06's, which may itself be too wide."]}, "run_times": {"this_property": ["HSE06 single point with band energies (12 atoms, 100 k-points, bands at 5 k-points): 47 s on 16 vCPUs (AMD EPYC).", "r²SCAN single point with independent-particle optics (12 atoms, 192 k-points, 96 bands, k·p interpolation between the k-points): 36 s on 4 vCPUs (AMD EPYC).", "r²SCAN single point with independent-particle optics (12 atoms, 192 k-points, 1 k-point for the optics, 22 empty bands): 15 s on 4 vCPUs (AMD EPYC).", "Together these used 16 vCPU-minutes."]}}